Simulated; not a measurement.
{"formula": "Ca2RhSn8", "space_group": "P4/mmm", "property": "optical response and colour of a metal", "method": {"name": "r²SCAN", "program": "dft", "known_error": "In our tests on 21 metals, its reflectance near 633 nm missed the measured one by 4 percentage points in the median, but by 19 to 28 in copper, TiN and AuAl₂, and in an earlier test by 38 in VN."}, "notes": ["The spectrum is that of independent particles, without local fields or spin–orbit coupling. The free electrons' damping isn't calculated, but taken as 0.1 eV. The transitions between bands are smeared by 0.1 eV, and their lifetimes, which would smooth peaks and dips, are left out.", "A reflectance is a flat surface's at normal incidence, and the colour is that of its mirror reflection in daylight. They and ε are means over polarisations. The film is free-standing and has that mean ε, and the sunlight is AM1.5G. The sphere is far smaller than the wavelength, and a value for a range is a mean over photon energy.", "The lowest plasmon is taken as the first energy at which ε₁ rises through zero with an ε₂ under 2, or under 5 if that zero is sharp. The strongest peak of energy loss can lie far higher. Over 8 eV ε₁ often grazes zero, so the plasmon can be many eV wide, and another zero could have counted. Its energy hasn't been tested against measurement.", "The remaining notes are on the crystal's structure and ground state.", "r²SCAN puts grey tin, the reference for Sn, about 0.1 eV per atom too far below white tin, the metal (against the real difference in Mehl et al., arXiv:2010.07168). So a metal's formation energy can be about 0.1 eV too high for each Sn atom, as our fit to measured intermetallics also finds, with a wide scatter. That changes its energy above the hull only where elemental Sn is a competing phase."], "values": {"unscreened_plasma_energy_of_free_electrons_eV": 3.58, "least_unscreened_plasma_energy_over_polarisations_eV": 2.8, "polarisation_of_plasmon_and_onset": "across c", "lowest_plasmon_eV": 13.58, "interband_onset_eV": null, "reflectance_percent": {"450 nm": 66, "550 nm": 73, "633 nm": 73, "650 nm": 73}, "permittivity_at_633_nm": {"ε1": -21, "ε2": 28}, "interband_ε2": {"0.5 eV": 121, "0.75 eV": 107, "1 eV": 86, "1.25 eV": 63, "1.5 eV": 42, "2 eV": 26, "3 eV": 13, "5 eV": 5.4}, "plasmonic_quality_−ε1/ε2_at_633_nm": 0.74, "colour_CIELAB": {"L*": 88, "a*": -1, "b*": 5, "C*": 5}, "sunlight_absorbed_by_an_opaque_piece_percent": 26, "daylight_through_a_10_nm_film_percent": 17, "width_of_hyperbolic_range_eV": 0.0, "absorption_of_a_small_sphere_in_water_um2_per_um3": {"400 to 700 nm": 12, "700 to 1350 nm": 2.4}, "mean_interband_ε2_from_800_to_2500_nm": 82}, "structure": {"cell": {"a": 4.697, "c": 12.523}, "sites": [["Ca", "2g", 0, 0, 0.3063], ["Rh", "1a", 0, 0, 0], ["Sn", "2e", 0, 0.5, 0.5], ["Sn", "2h", 0.5, 0.5, 0.3044], ["Sn", "4i", 0, 0.5, 0.1205]], "relaxed_in": "r²SCAN", "starting_structure": "a calculated one from the Alexandria database"}, "ground_state": {"method": "r²SCAN", "program": "dft", "energy_above_hull_meV_per_atom": 68, "magnetic_order": "none"}, "notes_on_the_results": {"notes": ["The free electrons' plasma energy is 3.58 eV (3.9 across c and 2.8 along c). The plasmon is given for light polarised across c, where the crystal conducts best. With the transitions between bands, the lowest plasmon lies at 13.58 eV, where that polarisation's ε₁ rises through zero and ε₂, with the free electrons' part, is 0.34.", "For light polarised across c, the ε₂ of the transitions between bands is already over 1 at 0.3 eV, the lowest energy that is looked at, so no onset is given. A clear window, in which it stays under 1 just above the plasmon, is looked for only where the plasmon lies under 5 eV.", "At 633 nm, depending on the polarisation, it reflects 71% across c and 78% along c, a contrast of 7 points.", "The absorption of a small sphere of it in water has no strong, clear peak between 0.5 and 5 eV, but rises to 94 μm² per μm³ by 5 eV. The sphere's plasmon needs ε₁ near −3.5 and a small ε₂.", "From 0.3 eV, the lowest energy that is looked at, to 1.06 eV, ε₁ is negative for one polarisation and positive for another. But to count as hyperbolic it has to be larger in size than ε₂ in both, and no such range is 0.05 eV wide. Within that stretch it comes nearest at 0.83 eV, where ε is −32 + 99i across c and 32 + 101i along c."]}, "run_times": {"this_property": ["r²SCAN single point with independent-particle optics (11 atoms, 256 k-points, 128-point k-mesh for the optics, 168 bands, k·p interpolation between the k-points): 2.3 min on 4 vCPUs (AMD EPYC)."]}}